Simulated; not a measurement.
{"film": "Rh", "face": "Rh(111)", "precursor": "Rh(EtCp)(cod)", "co_reactants": ["N2H4"], "abbreviations": {"EtCpH": "1-ethylcyclopentadiene, C7H10", "EtCp": "ethylcyclopentadienyl, C7H9", "cod": "1,5-cyclooctadiene, C8H12"}, "about": "A calculated cycle of thermal atomic layer deposition (ALD), in growth on one face of the film itself, so it says nothing of nucleation on another material. Its values are calculated, and use a measurement only where they say so. The precursor and the process may never have been tried, and volatility wasn't calculated. * marks an adsorbed species, (g) a gas and (s) a solid. Formulas show which atoms are joined, and no multiple bonds.", "caveat": "In rev-vdW-DF2's tests of this slab with Cl, CO and an adatom, a finer k-mesh than the energies' moved an energy of adsorption by up to 0.01 eV (0.6%), a wider cell (where the site was the same) by 0.04 eV (2.1%), and more held layers by 0.06 eV (3.0%), where the percentages are of those energies' mean size. The clean slab has no moment in rev-vdW-DF2, but r²SCAN+rVV10 has a magnetic state that is 3 meV an atom lower, which isn't used.", "series": ["Thermal ALD on Rh(111) with N2H4, in which the metal's precursor changes", "Thermal ALD on Rh(111) from Rh(EtCp)(cod), in which the co-reactant changes", "Thermal ALD from Rh(EtCp)(cod) and N2H4, in which the film or its face changes"], "conditions": "Rh(EtCp)(cod) at 10 Pa for 2 s, then N2H4 at 100 Pa for 10 s, each followed by 5 s in vacuum.", "method": {"slab": "The slab was cut from the crystal at rev-vdW-DF2's lattice (a = 3.811 Å), and is 6.6 Å thick, with its lowest 50% of atoms held.", "dft": "Plane-wave PAW DFT in our DFT code. Each adsorbed fragment and each step was calculated alone on a slab about 11 to 14 Å wide. Learned potentials proposed poses and paths, and rev-vdW-DF2 gave the structures and the adsorbates' harmonic vibrations. r²SCAN+rVV10, optB88-vdW and RPBE are single points on those. optB88-vdW is close kin to rev-vdW-DF2, so their agreement shows little. RPBE has no dispersion, and can leave a molecule unbound on those structures, which acts as a false barrier to its landing, so its kinetics means little for bulky precursors.", "network": "The steps were listed by rule: the loss of each ligand, the scissions of small fragments, chosen transfers of H and of ligands, and the ways to volatile products. A step outside that list may be faster. A metal complex or silane that any of our cycles doses is taken only in the pose in which it lands, even where a step makes it on the face. Some have a form that is lower by 0.2 to about 2 eV, so such a step can be far too slow. A larger ligand breaks down only by the one or two routes that a rough search with the learned potential PET-MAD found easiest, and takes H in one order. That choice matters: for one Ru precursor, adding other cycles' carbon fragments cut the growth 7 to 600 times, and the precursor's own deposition thousands of times.", "rates": "Harmonic transition-state theory, on the adsorbates' own modes less a saddle's lowest, with those under 50 cm⁻¹ raised to that, and ideal gases with their full entropy. There's no tunnelling, and equivalent paths count once. Diffusion and a molecule's landing in its adsorbed state are assumed to have no barrier. An atom joins or leaves a solid, with no barrier, as a bare adatom. On a flat face a lone one usually lies well above the solid, so the last ligand may leave more easily at a real step or island. A metal atom can also do so with one of the face's O, as at a kink, and in a further run with one halogen. Either can give etching, which may or may not be real. Where DFT's layers of a compound film's own elements, or of Al or Zn, gather into islands, atoms also pass straight between those and the solids, which can speed etching as well as growth, though a step's values are a lone adatom's. Other atoms first have to leave theirs.", "simulation": "Our own mean-field rate equations, with 15 sites a nm² and nothing fitted to measurements, ran from the clean face for up to 100 cycles. Residues can go on building up for thousands, so even a growth that isn't marked as still changing may later fall, or stop. By-products never return, one with a metal, Si or B but no C or H leaves no faster than its vapour pressure in that functional allows (where it isn't also a reactant, and the calculated solids and 100 Pa of O2 can make it up; RPBE's is often many powers of ten above the others', and can give false etching), and the face keeps its structure. In a cycle, residues stay on top and block the face, and a solid that their chemical potentials favour is only noted. The precursor was also run by itself, on the steps that all its cycles on this face share, and once more with its metal's carbides, nitrides, oxides and phosphides free to grow and one atomic layer of the film within reach. Any carbon of its own can also become graphite, with no barrier, in a third such run, and in no other. In those three its own O, and its N except on a nitride, are crowded as its other fragments are. No other solid has a surface of its own, so the model can miss the growth of an oxide that ends a real window. The cycles ended sooner only where they repeated exactly, or were very slow to integrate. Any others are marked as still changing if their deposit varied by over 5% plus 0.005 atoms a nm² in the last 30, unless they swing. A swing's mean can depend on the time steps. Bare foreign adatoms that are under 1e-20 a site name no solid, unless the face also holds islands of them, or bare carbon chains.", "crowding": "A fragment's binding weakens as in DFT's layers of it, or of one with the same two or more atoms other than H, and steeply beyond the densest, which a small cell can make too sharp for a large ligand. Any other, and NH3, is raised by the layer's spreading pressure times its van der Waals footprint, and if it's volatile by at most its binding. Any attraction in DFT's layers is left out, unless single atoms gather into islands. A gas with a calculated vapour pressure counts as volatile above 1e-4 Pa, a sharp switch that can itself start or stop the growth. Only this cycle's own layers lend their curves, so another cycle on this face may crowd the same fragment differently. A molecule that may lie on top of the layer takes almost no room, so one that evaporates slowly can pile up past a layer. A metal complex's saddle is raised as its reactants are, and any other by the mean of its two sides. There are no hydrogen bonds between unlike species, so NH3 and H2O are hindered too much. In 5678 of our rev-vdW-DF2 calculations of a fragment or a saddle in a layer of another, made after this rule was chosen, the mean rise was 0.52 eV, and 0.80 eV by this rule, whose mean error was 0.50 eV (77% of the rises' mean size). 40% of those layers were of O, CO, Cl or F, and 75% on pure metals. A full layer can jam, since a step's products need their whole size in it, which can give a false lack of growth. Growth can be very sensitive to those sizes: making one residue 7% smaller cut one cycle's a hundredfold, and giving fragments that differ only in H their own sizes, in place of one, moved some onsets by over 200 K, in several functionals alike. The model also assumes that H crowds only H, that bare metal atoms crowd only each other, that a co-reactant's own O, N, halogen, Si, B, Al or Zn species crowd only each other (but for O beside a halide or oxide precursor), and that all the rest crowd each other. In DFT's layers those groups do crowd each other. The assumption stands in for a real layer's defects and for reactions on top of it, so the groups' amounts can add up to more than a real face holds. One further run has a single group. Where a layer was calculated in two cells, and its lone fragment binds more strongly in the wider one than in the narrower, that gain is left out, as is any smaller repulsion."}, "checks_against_measurements": ["This model missed our pass mark against published processes (70% of each outcome right, and temperatures within 50 K, better than guessing their median and 75% in order). So did an earlier version, whose cases guided its changes. It ran at its own doses, on flat faces, and is fitted to no case, but wasn't built blind to any. Growth counted, self-limited or not, at any temperature that the paper tried, unless one foreign solid stayed favoured. The figures are rev-vdW-DF2's. Its new cases are too few for a pass. Of 6 processes that grew the metal, it grew it in 3, but all of those are just old cases with one more dose. In 6 that grew an oxide or a nitride, it grew no metal, but nothing else either. For 7 precursors, its temperatures of decomposition were a mean 219 K from the published ones (42% of the absolute temperature; +162 K with its sign), or 120 K (23%; +40 K) if their carbon can become graphite, against 85 K for guessing their median. Many of the published ones are only upper bounds, and one is disputed. On the old cases, which are no test of the changes, it grew the metal in 19 of the 24 that did (RPBE in 4, and rev-vdW-DF2 in 2 if every adsorbate crowds every other), and wrongly in 3 of the 11 that didn't. It was off by 78 K (16%; +58 K) in 18 lowest reported temperatures of growth, against 47 K for guessing, and by 267 K (50%; +255 K) in 8 of decomposition, or 126 K (24%; +37 K) with graphite, against 86 K. Temperatures outside 50 to 650 °C count as those ends, and without graphite 9 of the 15 precursors didn't decompose below 650 °C. Most of the processes that grew the metal burn the ligands of Ru, Rh or Ir, and none confirms the model's growth from a chloride, or of a silicide or an aluminide.", "Against the tabulated enthalpies of 26 whole reactions of 12 precursors (halides, carbonyls and RuO₄), for each molecule of precursor, the mean absolute error was 1.57 eV (47% of the mean size) in rev-vdW-DF2, 1.59 (47%) in r²SCAN+rVV10, 1.94 (57%) in optB88-vdW and 1.76 (52%) in RPBE. Every one was too far uphill in every method, so the methods' spread doesn't show this error. VASP repeated three of them in all but RPBE, and was a further 0.05 to 0.36 eV uphill (2% to 13% of the error). In rev-vdW-DF2, 93 differences between them of over 0.3 eV (5.1 on average) were 15% off, and 95% had the right sign. So rev-vdW-DF2 missed our pass mark (0.5 eV and 15%). For 3 that burn two precursors' ligands, the mean absolute error was 5.53 eV (8.9% of the mean size) in rev-vdW-DF2, 4.46 (7.1%) in r²SCAN+rVV10, 5.67 (9.1%) in optB88-vdW and 4.88 (7.8%) in RPBE. So rev-vdW-DF2 missed our pass mark (the same).", "Against 15 barriers of small molecules on Ru, Rh, Ir and NiAl, derived from measurements (three are those of functionals that match molecular beams, one of them RPBE), the mean absolute error was 0.41 eV (46% of the mean size) in rev-vdW-DF2, 0.50 (55%) in r²SCAN+rVV10, 0.35 (39%) in optB88-vdW and 0.16 (18%) in RPBE. On average rev-vdW-DF2 put the 7 from the gas 0.56 eV (77%) too low, the 5 splittings on the surface 0.29 eV (31%) too low and the 3 recombinations 0.28 eV (22%) too high. In rev-vdW-DF2, 29 differences between them of over 0.2 eV (0.87 on average) were 58% off, and 86% had the right sign. So rev-vdW-DF2 missed our pass mark (0.2 eV and 25%, with differences under 50% off and 85% right in sign). RPBE met it. Trends between faces are barely tested. No measured case had a halogen, a precursor or a large ligand, or was on Mo or a silicide.", "Against 9 binding energies of H, O and small molecules on Ru, Rh and Ir, derived from measurements, the mean absolute error was 0.33 eV (29% of the mean size) in rev-vdW-DF2, 0.49 (43%) in r²SCAN+rVV10, 0.33 (29%) in optB88-vdW and 0.29 (25%) in RPBE. In rev-vdW-DF2, all of them were too strong. RPBE's error is mostly that of NH₃ and two alkanes, which it binds too weakly or not at all. In rev-vdW-DF2, 7 differences between them of over 0.2 eV (0.61 on average) were 25% off, and 100% had the right sign. So rev-vdW-DF2 missed our pass mark (0.2 eV and 25%, with differences under 50% off and 85% right in sign). Trends between faces are barely tested. No measured case had a halogen, a precursor or a large ligand, or was on Mo or a compound."], "this_network": {"fragments": 89, "steps": {"with a saddle": 116, "with an estimated top": 2}, "layers": 13}, "how_steps_are_given": "Each functional's list is the reaction energy and the barrier (electronic, in eV), and log10 of the rate constant per second at 200, 300 and 400 °C. All are for the bare face, and count from reactants that lie apart, so crowding changes them. A rate is the constant times each reactant's coverage, and a landing's is for one site at its dose's pressure. The bonds and the prefactor are rev-vdW-DF2's, and the prefactor goes with the electronic barrier at 300 °C. The lists of fastest steps rank only scissions, chosen transfers and desorption, and not additions or most other reverse steps, which may be faster.", "cycle": {"simulation": "rev-vdW-DF2's at 375 °C", "outcome": "self-limited growth", "its last cycle's balance for each Rh atom, to two figures, without traces but with side reactions, which an endless supply of gas can make huge": "Rh(EtCp)(cod)(g) + 890 N2H4(g) → Rh(s) + 240 NHNH(g) + 15 HCN(g) + 1500 H2(g) + 640 N2(g) + 0.37 NH3(g)", "route": "One closed route along that cycle's net flows, for one unit of Rh. Others run beside it, so its net reaction needn't be the balance.", "net": {"reaction": "Rh(EtCp)(cod)(g) + 15/2 N2H4(g) → Rh(s) + 15 HCN(g) + 18 H2(g)", "electronic energy, and free energy at 200, 300 and 400 °C with each gas at 1 bar, in eV": {"rev-vdW-DF2": [18.93, -2.66, -6.14, -9.66], "r²SCAN+rVV10": [21.56, -0.04, -3.51, -7.03], "optB88-vdW": [17.34, -4.25, -7.72, -11.25], "RPBE": [15.56, -6.04, -9.51, -13.03]}, "agreement": "The functionals agree on the sign at 300 °C, where they differ by up to 6.00 eV, or 89% of its mean size.", "by_other_methods": {"about": "Enthalpy at 298 K, partly from measurement. The gases and the solid's free atoms are in each method, in Gaussians, with rev-vdW-DF2's vibrations. The atoms condense by their elements' measured enthalpies of sublimation (CRC Handbook, 2000), and a compound forms from its elements in rev-vdW-DF2. It has no spin–orbit coupling, whose lowering of a heavy atom would put deposition further downhill. No rate or simulation uses it. Against the tabulated enthalpies of 12 reductions of gaseous halides and oxides by H₂, the mean absolute error was 0.46 eV (20% of the mean size) in ωB97M-V, 0.55 (23%) in ωB97M(2) and 0.35 (15%) in CCSD(T). So ωB97M-V missed our pass mark (0.5 eV and 15%). On the 26 reactions by which the slabs' methods were checked, the mean absolute error was 0.72 eV (21% of the mean size) in ωB97M-V, 0.85 (25%) in ωB97M(2) and 0.32 (9.4%) in CCSD(T). On the 3 that burn ligands, the mean absolute error was 1.68 eV (2.7% of the mean size) in ωB97M-V, 1.68 (2.7%) in ωB97M(2) and 0.32 (2.1%) in CCSD(T) (on the 1 that gave a value). No scored case had Rh or Ir.", "enthalpy_at_25_°C_eV": {"CCSD(T)": 11.38, "ωB97M-V": 13.3, "ωB97M(2)": 12.49}}}, "doses": [{"dose": "Rh(EtCp)(cod)", "sum": "Rh(EtCp)(cod)(g) → Rh(s) + CCHCHC(C)CHC* + 2 CCHCHC* + 7 H2(g)", "steps": [{"step": "Rh(EtCp)(cod)(g) → Rh(EtCp)(cod)*", "rev-vdW-DF2": [-1.56, 0.0, 3.7, 3.6, 3.6], "r²SCAN+rVV10": [-1.96, 0.0, 3.7, 3.6, 3.6], "optB88-vdW": [-1.63, 0.0, 3.7, 3.6, 3.6], "RPBE": [0.37, 0.37, -5.2, -4.4, -3.8]}, {"step": "Rh(EtCp)(cod)* → Rh(cyclo[C(CHCH3)CHCHCHCH])(cod)* + H*", "rev-vdW-DF2": [-1.87, 0.33, 10.4, 10.8, 11.1], "r²SCAN+rVV10": [-2.1, 0.25, 11.3, 11.5, 11.7], "optB88-vdW": [-1.77, 0.48, 8.8, 9.5, 10.0], "RPBE": [-0.56, 0.69, 6.6, 7.6, 8.4], "bonds_at_the_saddle": "C–H 1.43 Å", "log10_prefactor": 13.7}, {"step": "Rh(cyclo[C(CHCH3)CHCHCHCH])(cod)* → Rh(cod)* + cyclo[C(CHCH3)CHCHCHCH]*", "rev-vdW-DF2": [-0.7, 0.05, 12.8, 12.9, 12.9], "r²SCAN+rVV10": [-0.78, 0.04, 12.9, 13.0, 13.0], "optB88-vdW": [-0.7, 0.05, 12.8, 12.9, 13.0], "RPBE": [-1.11, 0.03, 13.0, 13.1, 13.1], "bonds_at_the_saddle": "Rh–C 2.34 Å", "log10_prefactor": 13.3}, {"step": "Rh(cod)* → Rh(cyclo[CH2CH2CHCHCH2CHCHCH])* + H*", "rev-vdW-DF2": [0.12, 0.98, 3.3, 4.9, 6.0], "r²SCAN+rVV10": [0.09, 0.9, 4.1, 5.5, 6.6], "optB88-vdW": [0.18, 1.06, 2.4, 4.2, 5.4], "RPBE": [0.2, 1.36, -0.8, 1.5, 3.2], "bonds_at_the_saddle": "C–H 1.18 Å", "log10_prefactor": 13.5}, {"step": "Rh(cyclo[CH2CH2CHCHCH2CHCHCH])* → Rh* + cyclo[CH2CH2CHCHCH2CHCHCH]*", "note": "Its top is the highest of several saddles.", "rev-vdW-DF2": [0.19, 1.14, 1.4, 3.3, 4.5], "r²SCAN+rVV10": [-0.02, 1.01, 2.8, 4.4, 5.5], "optB88-vdW": [0.3, 1.21, 0.6, 2.6, 4.0], "RPBE": [1.02, 1.96, -7.3, -4.0, -1.6], "bonds_at_the_saddle": "Rh–C 2.02 Å", "log10_prefactor": 13.3}, {"step": "cyclo[CH2CH2CHCHCH2CHCHCH]* → cyclo[CH2CHCHCHCH2CHCHCH]* + H*", "rev-vdW-DF2": [-0.43, 0.4, 9.9, 10.5, 10.9], "r²SCAN+rVV10": [-0.5, 0.38, 10.1, 10.6, 11.0], "optB88-vdW": [-0.34, 0.5, 8.9, 9.6, 10.2], "RPBE": [-0.25, 0.55, 8.4, 9.2, 9.8], "bonds_at_the_saddle": "C–H 1.48 Å", "log10_prefactor": 14.0}, {"step": "cyclo[CH2CHCHCHCH2CHCHCH]* → cyclo[CCHCH2CHCHCHCH2CH]* + H*", "rev-vdW-DF2": [0.06, 0.55, 8.6, 9.4, 10.0], "r²SCAN+rVV10": [0.03, 0.55, 8.5, 9.3, 9.9], "optB88-vdW": [0.13, 0.62, 7.8, 8.7, 9.4], "RPBE": [0.11, 0.61, 7.9, 8.8, 9.5], "bonds_at_the_saddle": "C–H 1.62 Å", "log10_prefactor": 14.2}, {"step": "cyclo[CCHCH2CHCHCHCH2CH]* → cyclo[CCCH2CHCHCHCH2CH]* + H*", "rev-vdW-DF2": [-0.12, 0.45, 9.4, 10.1, 10.5], "r²SCAN+rVV10": [-0.14, 0.46, 9.3, 10.0, 10.4], "optB88-vdW": [-0.06, 0.51, 8.8, 9.5, 10.1], "RPBE": [-0.08, 0.5, 8.9, 9.6, 10.1], "bonds_at_the_saddle": "C–H 1.57 Å", "log10_prefactor": 14.0}, {"step": "cyclo[CCCH2CHCHCHCH2CH]* → cyclo[CCCH2CHCHCCH2CH]* + H*", "rev-vdW-DF2": [-0.08, 0.58, 8.2, 9.0, 9.6], "r²SCAN+rVV10": [-0.11, 0.59, 8.0, 8.9, 9.5], "optB88-vdW": [0.08, 0.73, 6.6, 7.7, 8.5], "RPBE": [0.13, 0.79, 6.0, 7.2, 8.1], "bonds_at_the_saddle": "C–H 1.52 Å", "log10_prefactor": 14.1}, {"step": "cyclo[CCCH2CHCHCCH2CH]* → cyclo[CCCH2CHCHCCHCH]* + H*", "rev-vdW-DF2": [-0.29, 0.53, 9.0, 9.7, 10.3], "r²SCAN+rVV10": [-0.36, 0.49, 9.4, 10.1, 10.6], "optB88-vdW": [-0.18, 0.66, 7.6, 8.6, 9.3], "RPBE": [-0.19, 0.64, 7.9, 8.8, 9.5], "bonds_at_the_saddle": "C–H 1.49 Å", "log10_prefactor": 14.4}, {"step": "cyclo[CCCH2CHCHCCHCH]* → cyclo[CCCHCHCCHCHCH]* + H*", "rev-vdW-DF2": [-0.32, 0.69, 7.0, 8.1, 8.8], "r²SCAN+rVV10": [-0.42, 0.64, 7.4, 8.4, 9.2], "optB88-vdW": [-0.28, 0.76, 6.1, 7.4, 8.3], "RPBE": [-0.28, 0.75, 6.2, 7.5, 8.3], "bonds_at_the_saddle": "C–H 1.48 Å", "log10_prefactor": 14.1}, {"step": "cyclo[CCCHCHCCHCHCH]* → CCHCHCHCCHCHC*", "rev-vdW-DF2": [-0.56, 0.98, 3.1, 4.8, 6.1], "r²SCAN+rVV10": [-0.74, 0.96, 3.2, 4.9, 6.2], "optB88-vdW": [-0.52, 1.02, 2.5, 4.4, 5.7], "RPBE": [-0.53, 1.0, 2.8, 4.6, 5.9], "bonds_at_the_saddle": "C–C 1.95 Å", "log10_prefactor": 13.4}, {"step": "cyclo[C(CHCH3)CHCHCHCH]* → cyclo[C(CHCH2)CHCHCHCH]* + H*", "rev-vdW-DF2": [-0.15, 0.6, 7.4, 8.3, 9.0], "r²SCAN+rVV10": [-0.24, 0.57, 7.7, 8.6, 9.2], "optB88-vdW": [-0.04, 0.71, 6.2, 7.4, 8.2], "RPBE": [0.04, 0.75, 5.9, 7.1, 7.9], "bonds_at_the_saddle": "C–H 1.34 Å", "log10_prefactor": 13.6}, {"step": "cyclo[C(CHCH2)CHCHCHCH]* → cyclo[C(CHCH)CHCHCHCH]* + H*", "rev-vdW-DF2": [0.0, 0.54, 8.7, 9.5, 10.0], "r²SCAN+rVV10": [-0.07, 0.51, 9.0, 9.7, 10.2], "optB88-vdW": [0.11, 0.64, 7.6, 8.5, 9.2], "RPBE": [0.12, 0.66, 7.4, 8.4, 9.1], "bonds_at_the_saddle": "C–H 1.61 Å", "log10_prefactor": 14.2}, {"step": "cyclo[C(CHCH)CHCHCHCH]* → cyclo[C(CHC)CHCHCHCH]* + H*", "rev-vdW-DF2": [0.0, 0.55, 8.5, 9.3, 9.9], "r²SCAN+rVV10": [-0.05, 0.56, 8.4, 9.3, 9.9], "optB88-vdW": [0.05, 0.62, 7.8, 8.8, 9.4], "RPBE": [0.02, 0.59, 8.0, 9.0, 9.6], "bonds_at_the_saddle": "C–H 1.59 Å", "log10_prefactor": 14.2}, {"step": "CCHCHCHCCHCHC* → CHCHCHC* + CCHCHC*", "rev-vdW-DF2": [0.26, 1.37, -0.4, 2.1, 3.9], "r²SCAN+rVV10": [0.2, 1.45, -1.3, 1.3, 3.2], "optB88-vdW": [0.35, 1.34, -0.1, 2.3, 4.1], "RPBE": [0.24, 1.23, 1.1, 3.3, 4.9], "bonds_at_the_saddle": "C–C 1.98 Å", "log10_prefactor": 14.1}, {"step": "cyclo[C(CHC)CHCHCHCH]* → CHCHCHC(CH)CHC*", "rev-vdW-DF2": [0.55, 1.17, 0.9, 3.0, 4.5], "r²SCAN+rVV10": [0.51, 1.19, 0.7, 2.8, 4.3], "optB88-vdW": [0.66, 1.26, -0.1, 2.2, 3.8], "RPBE": [0.67, 1.26, -0.1, 2.2, 3.8], "bonds_at_the_saddle": "C–C 1.99 Å", "log10_prefactor": 13.3}, {"step": "CHCHCHC(CH)CHC* → CCHCHC(CH)CHC* + H*", "rev-vdW-DF2": [-0.14, 0.44, 9.7, 10.4, 10.8], "r²SCAN+rVV10": [-0.21, 0.41, 10.0, 10.6, 11.0], "optB88-vdW": [-0.07, 0.51, 9.0, 9.8, 10.3], "RPBE": [-0.1, 0.49, 9.2, 9.9, 10.5], "bonds_at_the_saddle": "C–H 1.59 Å", "log10_prefactor": 14.2}, {"step": "CCHCHC(CH)CHC* → CCHCHC(C)CHC* + H*", "rev-vdW-DF2": [-0.15, 0.42, 10.3, 10.9, 11.3], "r²SCAN+rVV10": [-0.17, 0.44, 10.0, 10.7, 11.1], "optB88-vdW": [-0.15, 0.42, 10.2, 10.8, 11.3], "RPBE": [-0.29, 0.3, 11.5, 11.9, 12.2], "bonds_at_the_saddle": "C–H 1.59 Å", "log10_prefactor": 14.6}, {"step": "CHCHCHC* → CCHCHC* + H*", "rev-vdW-DF2": [-0.25, 0.33, 10.8, 11.2, 11.5], "r²SCAN+rVV10": [-0.31, 0.3, 11.0, 11.4, 11.7], "optB88-vdW": [-0.21, 0.38, 10.2, 10.7, 11.1], "RPBE": [-0.23, 0.36, 10.4, 10.9, 11.3], "bonds_at_the_saddle": "C–H 1.57 Å", "log10_prefactor": 14.1}, {"step": "2 H* → H2*, with no saddle by assumption", "times": "7", "note": "Many starts of H2* fell apart as they relaxed on the learned potential PET-MAD, so the simulation lets it split and rejoin with no saddle, beside any path that has one. DFT didn't test that.", "reaction_energy_eV": {"rev-vdW-DF2": 0.57, "r²SCAN+rVV10": 0.62, "optB88-vdW": 0.53, "RPBE": 0.53}}, {"step": "H2* → H2(g)", "times": "7", "rev-vdW-DF2": [0.47, 0.47, 9.4, 10.2, 10.7], "r²SCAN+rVV10": [0.65, 0.65, 7.4, 8.6, 9.3], "optB88-vdW": [0.39, 0.39, 10.3, 10.9, 11.3], "RPBE": [0.22, 0.22, 12.0, 12.3, 12.6], "log10_prefactor": 14.3}, {"step": "Rh* → Rh(s)", "reaction_energy_eV": {"rev-vdW-DF2": -1.55, "r²SCAN+rVV10": -1.62, "optB88-vdW": -1.47, "RPBE": -1.36}}]}, {"dose": "N2H4", "sum": "CCHCHC(C)CHC* + 2 CCHCHC* + 15/2 N2H4(g) → 15 HCN(g) + 11 H2(g)", "steps": [{"step": "CCHCHC(C)CHC* → CCHCHCCHC* + C*", "rev-vdW-DF2": [0.17, 1.19, 0.7, 2.9, 4.4], "r²SCAN+rVV10": [-0.02, 1.19, 0.7, 2.8, 4.4], "optB88-vdW": [0.27, 1.19, 0.7, 2.9, 4.4], "RPBE": [0.36, 1.22, 0.4, 2.6, 4.1], "bonds_at_the_saddle": "C–C 2.33 Å", "log10_prefactor": 13.3}, {"step": "CCHCHCCHC* → CHCCHCHC* + C*", "rev-vdW-DF2": [0.24, 1.34, -0.4, 2.0, 3.8], "r²SCAN+rVV10": [0.23, 1.43, -1.3, 1.3, 3.1], "optB88-vdW": [0.16, 1.23, 0.8, 3.0, 4.6], "RPBE": [0.08, 1.16, 1.5, 3.6, 5.1], "bonds_at_the_saddle": "C–C 2.15 Å", "log10_prefactor": 13.8}, {"step": "CHCCHCHC* → CCHCHC* + CH*", "rev-vdW-DF2": [-0.42, 0.83, 4.2, 5.6, 6.7], "r²SCAN+rVV10": [-0.61, 0.8, 4.5, 5.9, 6.9], "optB88-vdW": [-0.27, 0.89, 3.6, 5.1, 6.3], "RPBE": [-0.22, 0.88, 3.6, 5.2, 6.3], "bonds_at_the_saddle": "C–C 2.35 Å", "log10_prefactor": 13.0}, {"step": "CCHCHC* → CHCHC* + C*", "times": "3", "rev-vdW-DF2": [0.54, 1.53, -2.7, 0.0, 2.0], "r²SCAN+rVV10": [0.39, 1.54, -2.8, 0.0, 1.9], "optB88-vdW": [0.56, 1.56, -3.1, -0.3, 1.7], "RPBE": [0.59, 1.58, -3.3, -0.4, 1.6], "bonds_at_the_saddle": "C–C 2.08 Å", "log10_prefactor": 13.5}, {"step": "N2H4(g) → N2H4*", "times": "15/2", "rev-vdW-DF2": [-1.56, 0.0, 5.2, 5.1, 5.1], "r²SCAN+rVV10": [-1.76, 0.0, 5.2, 5.1, 5.1], "optB88-vdW": [-1.52, 0.0, 5.2, 5.1, 5.1], "RPBE": [-0.6, 0.0, 5.2, 5.1, 5.1]}, {"step": "CHCHC* → CCHC* + H*", "times": "3", "rev-vdW-DF2": [0.23, 0.75, 6.4, 7.6, 8.4], "r²SCAN+rVV10": [0.19, 0.75, 6.4, 7.6, 8.4], "optB88-vdW": [0.32, 0.84, 5.5, 6.8, 7.8], "RPBE": [0.29, 0.81, 5.8, 7.1, 8.0], "bonds_at_the_saddle": "C–H 1.63 Å", "log10_prefactor": 14.2}, {"step": "CCHC* → CHC* + C*", "times": "3", "rev-vdW-DF2": [-0.02, 1.13, 2.1, 4.2, 5.6], "r²SCAN+rVV10": [-0.18, 1.13, 2.2, 4.2, 5.6], "optB88-vdW": [0.04, 1.13, 2.2, 4.2, 5.6], "RPBE": [0.07, 1.18, 1.6, 3.7, 5.2], "bonds_at_the_saddle": "C–C 2.15 Å", "log10_prefactor": 14.1}, {"step": "N2H4* → 2 NH2*", "times": "15/2", "rev-vdW-DF2": [-1.3, 0.39, 9.8, 10.4, 10.8], "r²SCAN+rVV10": [-1.44, 0.49, 8.8, 9.5, 10.1], "optB88-vdW": [-1.33, 0.33, 10.4, 10.9, 11.2], "RPBE": [-1.26, 0.33, 10.4, 10.9, 11.2], "bonds_at_the_saddle": "N–N 2.05 Å", "log10_prefactor": 13.8}, {"step": "CHC* → CH* + C*", "times": "3", "rev-vdW-DF2": [-0.45, 0.87, 3.6, 5.2, 6.3], "r²SCAN+rVV10": [-0.57, 0.85, 3.9, 5.4, 6.5], "optB88-vdW": [-0.45, 0.86, 3.7, 5.2, 6.3], "RPBE": [-0.42, 0.87, 3.6, 5.1, 6.3], "bonds_at_the_saddle": "C–C 2.29 Å", "log10_prefactor": 12.8}, {"step": "NH2* → NH* + H*", "times": "15", "rev-vdW-DF2": [-0.28, 0.91, 5.2, 6.6, 7.6], "r²SCAN+rVV10": [-0.34, 0.91, 5.1, 6.5, 7.6], "optB88-vdW": [-0.22, 0.98, 4.4, 6.0, 7.1], "RPBE": [-0.19, 1.01, 4.0, 5.7, 6.8], "bonds_at_the_saddle": "N–H 1.41 Å", "log10_prefactor": 14.6}, {"step": "CH* → C* + H*", "times": "4", "rev-vdW-DF2": [0.28, 1.03, 3.5, 5.2, 6.4], "r²SCAN+rVV10": [0.17, 0.98, 3.9, 5.6, 6.8], "optB88-vdW": [0.35, 1.09, 2.8, 4.6, 5.9], "RPBE": [0.37, 1.1, 2.7, 4.5, 5.9], "bonds_at_the_saddle": "C–H 1.61 Å", "log10_prefactor": 14.2}, {"step": "NH* → H* + N*", "times": "15", "rev-vdW-DF2": [0.08, 1.17, 2.4, 4.3, 5.7], "r²SCAN+rVV10": [-0.01, 1.18, 2.2, 4.2, 5.6], "optB88-vdW": [0.15, 1.23, 1.8, 3.8, 5.3], "RPBE": [0.13, 1.2, 2.0, 4.0, 5.4], "bonds_at_the_saddle": "N–H 1.46 Å", "log10_prefactor": 14.6}, {"step": "C* + N* → CN*", "times": "15", "rev-vdW-DF2": [0.47, 1.88, -6.2, -2.8, -0.4], "r²SCAN+rVV10": [0.58, 2.05, -8.1, -4.3, -1.6], "optB88-vdW": [0.36, 1.87, -6.2, -2.8, -0.3], "RPBE": [0.3, 1.81, -5.5, -2.2, 0.2], "bonds_at_the_saddle": "C–N 1.84 Å", "log10_prefactor": 13.7}, {"step": "CN* + H* → HCN*", "times": "15", "rev-vdW-DF2": [-0.02, 0.82, 4.6, 6.1, 7.2], "r²SCAN+rVV10": [0.11, 0.87, 4.0, 5.6, 6.8], "optB88-vdW": [-0.05, 0.84, 4.4, 5.9, 7.0], "RPBE": [-0.04, 0.81, 4.6, 6.1, 7.2], "bonds_at_the_saddle": "C–H 1.44 Å", "log10_prefactor": 13.3}, {"step": "HCN* → HCN(g)", "times": "15", "rev-vdW-DF2": [1.53, 1.53, 0.9, 3.6, 5.5], "r²SCAN+rVV10": [1.79, 1.79, -1.9, 1.4, 3.6], "optB88-vdW": [1.42, 1.42, 2.1, 4.7, 6.4], "RPBE": [0.79, 0.79, 8.8, 10.2, 11.1], "log10_prefactor": 17.1}, {"step": "2 H* → H2*", "times": "11", "rev-vdW-DF2": [0.57, 0.59, 7.6, 8.9, 9.8], "r²SCAN+rVV10": [0.62, 0.63, 7.1, 8.5, 9.4], "optB88-vdW": [0.53, 0.57, 8.1, 9.3, 10.1], "RPBE": [0.53, 0.55, 8.1, 9.3, 10.1], "bonds_at_the_saddle": "H–H 1.17 Å", "log10_prefactor": 14.1}, {"step": "H2* → H2(g)", "times": "11", "values": "as above"}]}]}, "competing_reactions": {"fastest_steps_of_each_reactant_and_ligand": {"Rh(EtCp)(cod)*": [{"step": "Rh(EtCp)(cod)* → Rh(cyclo[C(CHCH3)CHCHCHCH])(cod)* + H*", "values": "as above"}, {"step": "Rh(EtCp)(cod)* → Rh(cyclo[CH2CH2CHCHCH2CHCHCH])(EtCp)* + H*", "rev-vdW-DF2": [-1.77, 0.65, 7.1, 8.1, 8.8], "r²SCAN+rVV10": [-2.12, 0.65, 7.1, 8.1, 8.8], "optB88-vdW": [-1.59, 0.65, 7.0, 8.0, 8.7], "RPBE": [-0.25, 0.82, 5.3, 6.6, 7.5], "bonds_at_the_saddle": "C–H 1.57 Å", "log10_prefactor": 13.8}, {"step": "Rh(EtCp)(cod)* → Rh(cod)* + (EtCp)*", "note": "Its top isn't a converged saddle, but is held where a learned potential's was.", "rev-vdW-DF2": [-2.12, 0.65, 5.8, 6.9, 7.8], "r²SCAN+rVV10": [-2.32, 0.65, 5.7, 6.9, 7.7], "optB88-vdW": [-2.09, 0.7, 5.2, 6.5, 7.4], "RPBE": [-1.4, 0.75, 4.7, 6.0, 7.0], "log10_prefactor": 12.6}, {"step": "Rh(EtCp)(cod)* → Rh(EtCp)(cod)(g)", "rev-vdW-DF2": [1.56, 1.56, 1.2, 4.0, 6.0], "r²SCAN+rVV10": [1.96, 1.96, -3.0, 0.5, 3.0], "optB88-vdW": [1.63, 1.63, 0.5, 3.5, 5.5], "RPBE": [-0.37, 0.0, 13.0, 13.1, 13.1], "log10_prefactor": 17.8}], "N2H4*": [{"step": "N2H4* → 2 NH2*", "values": "as above"}, {"step": "N2H4* → NH2NH* + H*", "rev-vdW-DF2": [-0.4, 0.83, 5.9, 7.1, 8.0], "r²SCAN+rVV10": [-0.5, 0.88, 5.4, 6.7, 7.6], "optB88-vdW": [-0.35, 0.86, 5.7, 6.9, 7.8], "RPBE": [-0.28, 0.88, 5.5, 6.7, 7.6], "bonds_at_the_saddle": "N–H 1.57 Å", "log10_prefactor": 14.4}, {"step": "N2H4* → N2H4(g)", "rev-vdW-DF2": [1.56, 1.56, 1.1, 3.8, 5.7], "r²SCAN+rVV10": [1.76, 1.76, -1.0, 2.1, 4.2], "optB88-vdW": [1.52, 1.52, 1.6, 4.2, 6.0], "RPBE": [0.6, 0.6, 11.4, 12.3, 12.9], "log10_prefactor": 17.6}], "(EtCp)*": [{"step": "(EtCp)* → cyclo[C(CHCH3)CHCHCHCH]* + H*", "rev-vdW-DF2": [-0.46, 0.34, 10.3, 10.8, 11.2], "r²SCAN+rVV10": [-0.56, 0.31, 10.7, 11.1, 11.4], "optB88-vdW": [-0.39, 0.43, 9.4, 10.1, 10.5], "RPBE": [-0.27, 0.48, 8.9, 9.7, 10.2], "bonds_at_the_saddle": "C–H 1.42 Å", "log10_prefactor": 13.8}], "cod*": [{"step": "cod* → cyclo[CH2CH2CHCHCH2CHCHCH]* + H*", "rev-vdW-DF2": [-0.63, 0.23, 11.5, 11.7, 11.9], "r²SCAN+rVV10": [-0.7, 0.22, 11.5, 11.7, 11.9], "optB88-vdW": [-0.54, 0.31, 10.6, 11.0, 11.3], "RPBE": [-0.46, 0.35, 10.1, 10.6, 11.0], "bonds_at_the_saddle": "C–H 1.33 Å", "log10_prefactor": 13.7}, {"step": "cod* → cod(g)", "rev-vdW-DF2": [2.06, 2.06, -3.5, 0.4, 3.1], "r²SCAN+rVV10": [2.57, 2.57, -9.0, -4.1, -0.8], "optB88-vdW": [1.95, 1.95, -2.3, 1.3, 3.9], "RPBE": [-0.06, 0.0, 13.0, 13.1, 13.1], "log10_prefactor": 18.5}]}, "the_precursor_alone": {"about": "One dose and purge of the precursor on the clean face at 400 °C, in rev-vdW-DF2's simulation.", "gases_given_off_less_taken_up_per_nm2": {"H2(g)": 8.6, "Rh(EtCp)(cod)(g)": -1.2}, "left_on_each_nm2": {"CCHCHC(C)CHC*": 1.5, "CCHCHCHC*": 0.98, "CCHCHC*": 0.88}, "one_of_its_routes": "Rh(EtCp)(cod)(g) → Rh(s) + CCHCHC(C)CHC* + 2 CCHCHC* + 7 H2(g)", "steps": [{"step": "Rh(EtCp)(cod)(g) → Rh(EtCp)(cod)*", "values": "as above"}, {"step": "Rh(EtCp)(cod)* → Rh(cyclo[C(CHCH3)CHCHCHCH])(cod)* + H*", "values": "as above"}, {"step": "Rh(cyclo[C(CHCH3)CHCHCHCH])(cod)* → Rh(cod)* + cyclo[C(CHCH3)CHCHCHCH]*", "values": "as above"}, {"step": "Rh(cod)* → Rh(cyclo[CH2CH2CHCHCH2CHCHCH])* + H*", "values": "as above"}, {"step": "Rh(cyclo[CH2CH2CHCHCH2CHCHCH])* → Rh* + cyclo[CH2CH2CHCHCH2CHCHCH]*", "values": "as above"}, {"step": "cyclo[CH2CH2CHCHCH2CHCHCH]* → cyclo[CH2CHCHCHCH2CHCHCH]* + H*", "values": "as above"}, {"step": "cyclo[CH2CHCHCHCH2CHCHCH]* → cyclo[CCHCH2CHCHCHCH2CH]* + H*", "values": "as above"}, {"step": "cyclo[CCHCH2CHCHCHCH2CH]* → cyclo[CCCH2CHCHCHCH2CH]* + H*", "values": "as above"}, {"step": "cyclo[CCCH2CHCHCHCH2CH]* → cyclo[CCCH2CHCHCCH2CH]* + H*", "values": "as above"}, {"step": "cyclo[CCCH2CHCHCCH2CH]* → cyclo[CCCH2CHCHCCHCH]* + H*", "values": "as above"}, {"step": "cyclo[CCCH2CHCHCCHCH]* → cyclo[CCCHCHCCHCHCH]* + H*", "values": "as above"}, {"step": "cyclo[CCCHCHCCHCHCH]* → CCHCHCHCCHCHC*", "values": "as above"}, {"step": "cyclo[C(CHCH3)CHCHCHCH]* → cyclo[C(CHCH2)CHCHCHCH]* + H*", "values": "as above"}, {"step": "cyclo[C(CHCH2)CHCHCHCH]* → cyclo[C(CHCH)CHCHCHCH]* + H*", "values": "as above"}, {"step": "cyclo[C(CHCH)CHCHCHCH]* → cyclo[C(CHC)CHCHCHCH]* + H*", "values": "as above"}, {"step": "CCHCHCHCCHCHC* → CHCHCHC* + CCHCHC*", "values": "as above"}, {"step": "cyclo[C(CHC)CHCHCHCH]* → CHCHCHC(CH)CHC*", "values": "as above"}, {"step": "CHCHCHC(CH)CHC* → CCHCHC(CH)CHC* + H*", "values": "as above"}, {"step": "CCHCHC(CH)CHC* → CCHCHC(C)CHC* + H*", "values": "as above"}, {"step": "CHCHCHC* → CCHCHC* + H*", "values": "as above"}, {"step": "2 H* → H2*, with no saddle by assumption", "times": "7", "values": "as above"}, {"step": "H2* → H2(g)", "times": "7", "values": "as above"}, {"step": "Rh* → Rh(s)", "values": "as above"}]}, "by_thermodynamics": {"about": "Each reactant's most favourable overall reaction by itself or with the film, whatever its rate, among the calculated solids and this network's gases, by rev-vdW-DF2's free energy at 300 °C.", "Rh(EtCp)(cod)": {"reaction": "Rh(EtCp)(cod)(g) → Rh(s) + 39/4 C(s) + 21/4 CH4(g)", "electronic energy, and free energy at 200, 300 and 400 °C with each gas at 1 bar, in eV": {"rev-vdW-DF2": [-5.4, -8.44, -9.0, -9.54], "r²SCAN+rVV10": [-5.55, -8.59, -9.15, -9.69], "optB88-vdW": [-5.59, -8.63, -9.19, -9.73], "RPBE": [-4.87, -7.9, -8.46, -9.0]}, "agreement": "The functionals agree on the sign at 300 °C, where they differ by up to 0.73 eV, or 8% of its mean size."}, "N2H4": {"reaction": "N2H4(g) → 2 H2(g) + N2(g)", "electronic energy, and free energy at 200, 300 and 400 °C with each gas at 1 bar, in eV": {"rev-vdW-DF2": [-0.21, -1.88, -2.13, -2.38], "r²SCAN+rVV10": [-0.06, -1.73, -1.98, -2.23], "optB88-vdW": [-0.34, -2.0, -2.25, -2.51], "RPBE": [-0.4, -2.07, -2.32, -2.57]}, "agreement": "The functionals agree on the sign at 300 °C, where they differ by up to 0.34 eV, or 16% of its mean size."}}, "decomposition_in_the_gas": {"method": "Single points in Gaussian bases in our DFT code, on PBE0-D3(BJ) structures, for the single steps that a search with the learned potential OrbMol-v2 found likeliest. Saddles have transition-state theory's rates, and bonds that break without one a ceiling, from rejoining at every collision. The rates are for 10 Pa of the vapour in 100 Pa of N2, and are forward ones alone, so less is lost where the products rejoin. Surfaces, chains and routes of several steps aren't counted, and can be far faster. Against 5 measured rates of silanes' and aluminium alkyls' eliminations at high pressure, the rates were off by a mean factor of 18.1 in ωB97M-V, 19.8 in PBE0-D3(BJ) and 86.0 in r²SCAN-D4. As free-energy barriers, in ωB97M-V, 8 differences between them of over 0.2 eV (0.68 on average) were 29% off, and 100% had the right sign. So ωB97M-V missed our pass mark (tenfold, with differences under 50% off and 85% right in sign). No transition metal's rate was checked, nor the slowing at low pressure. These rates aren't in the simulation.", "Rh(EtCp)(cod)": {"fastest_at_400_°C": "Rh(EtCp)(cod) → Rh(EtCp) + cod", "doubts": ["A cyclic diene can pass its hydrogens to the metal and on to another ligand, or lose them as H2, in several steps, which the total lacks.", "Some of these results are doubtful; see the notes after them."], "log10 of a ceiling on the calculated channels' forward rate per second at 200, 300 and 400 °C": {"ωB97M-V": [-15.5, -9.0, -4.5], "PBE0-D3(BJ)": [-16.2, -10.0, -5.5], "r²SCAN-D4": [-12.9, -7.2, -3.3], "ωB97M(2)": [-18.1, -11.7, -7.0]}, "notes_on_the_results": {"doubts": ["The fastest channel, Rh(EtCp)(cod) → Rh(EtCp) + cod, needs a change of spin, so its real rate may be lower by many powers of ten.", "ωB97M-V's energy of Rh(EtCp)(cod) → Rh(EtCp) + cod is 54 kJ/mol below CCSD(T)'s 402 (both electronic), so the main value is unsure."]}}, "N2H4": {"fastest_at_400_°C": "N2H4 → 2 NH2", "doubts": ["The total lacks N2H4 → NHNH + H2, which has no rate but may be faster."], "log10 of a ceiling on the calculated channels' forward rate per second at 200, 300 and 400 °C": {"ωB97M-V": [-16.7, -11.6, -8.0], "PBE0-D3(BJ)": [-16.1, -11.1, -7.6], "r²SCAN-D4": [-13.5, -9.0, -5.9], "ωB97M(2)": [-16.8, -11.7, -8.1], "CCSD(T)": [-15.6, -10.7, -7.3]}}}}, "simulated_growth": {"about": "Simulated every 25 °C. Growth is the metal's atoms a nm² in the last cycle, and counts from 0.15. It's unlimited, as in chemical vapour deposition, if it's over 30 or if a dose of the precursor by itself still deposits over a quarter as much after 200 to 1,900 s of it, on the shared steps, which lack any traps or routes that this cycle's add. That deposit may then still be changing, by tenfold or more. What one reactant deposits otherwise is named at about that share, and etching is a net loss of the metal. Such rates assume an endless supply of gas. Self-limited growth needn't be saturated, since the cycle may clear the residues that stop a reactant by itself. A window is where growth is self-limited, the metal's share of the deposit is within 9 at.% of the film's, the precursor doesn't go on depositing with its residues, and no foreign solid is named. One is named only if it's favoured at the end of every dose (in unlimited growth, of the precursor's), among the elements and the incomplete set of compounds, nearly all binary, that were calculated. The face also has to hold over one atom a nm² of each of its foreign elements, even if only in whole ligands, so a solid may be favoured within a window too. Of several, the one that gains most for each of its atoms is named, though another may be more stable. Where the cycles swing, and no solid passes that test in all of them, one that passes it in over half of them is named. All four functionals put every checked deposition from a halide, a carbonyl or RuO4 too far uphill, by about half of its enthalpy's mean size, so a lack of growth, or etching, may be false even where they agree.", "doubt": "The precursor's carbon has no sink in the model's main runs, so any that stays shuts the face, and limits the growth by assumption. A lack of deposition by the precursor alone, or a window's upper end, is therefore no sign that it's stable. In the other limit, if its carbon can also become graphite with no barrier, which may be too easy, the precursor alone first goes on depositing at 325 °C in rev-vdW-DF2. Only bare C atoms and chains become graphite, so any other fragments can jam the face, and delay that by over 100 K. At 350 °C in r²SCAN+rVV10, where no growth is given, Rh starts to deposit within 200 more cycles, though perhaps not as the pure film. A functional was run so long at one temperature at most, so growth may start late at others too. At 325 °C in rev-vdW-DF2; 300 to 325 °C in optB88-vdW the cycles don't settle, but swing, and their mean is given. Such swings need the model's uniform layer, and may not be real. Whether rev-vdW-DF2 has a window rests on which adsorbates are assumed to crowd each other.", "rev-vdW-DF2": {"outcomes": {"50 to 300 °C": "no growth of Rh, with solid C favoured", "325 °C": "self-limited growth, with solid C favoured", "350 to 650 °C": "self-limited growth"}, "°C": [100, 150, 200, 250, 300, 350, 400], "Rh in a cycle": [0, 0, 0, 0, 0, 1.2, 1.3], "Rh from the precursor alone, with no sink for its carbon": [0, 0, 0, 0, 0, 0, 0], "Rh from the precursor alone, if its residues can form solids, and its carbon graphite, with no barrier": [0, 0, 0, 0.0077, 0, 1.5, 2.5], "where_the_layer_swings_from_cycle_to_cycle_so_that_the_last_ones'_mean_is_given": "325 °C", "C left in broken ligands by its first dose": [17, 21, 21, 20, 20, 19, 19], "at_300_°C_where_the_cycles_give_no_growth": {"left_on_each_nm2": {"N*": 7.0, "CCHCHC*": 1.5, "CCHCHCHC*": 1.3, "CCHCHC(C)CHC*": 0.9}}}, "r²SCAN+rVV10": {"outcomes": {"50 to 350 °C": "no growth of Rh, with solid C favoured", "375 to 650 °C": "self-limited growth"}, "°C": [100, 150, 200, 250, 300, 350, 400], "Rh in a cycle": [0, 0, 0, 0, 0, 0, 1.3], "Rh from the precursor alone, with no sink for its carbon": [0, 0, 0, 0, 0, 0, 0], "Rh from the precursor alone, if its residues can form solids, and its carbon graphite, with no barrier": [0, 0, 0, 0, 0, 1.1, 2.0], "C left in broken ligands by its first dose": [17, 22, 22, 21, 20, 20, 19], "at_350_°C_where_the_cycles_give_no_growth": {"left_on_each_nm2": {"N*": 7.0, "CCHCHCHC*": 2.1, "CCHCHC*": 0.93, "CCHCHC(C)CHC*": 0.61}, "Rh in a cycle, as the mean of the last 20 of 200 more": 0.42}}, "optB88-vdW": {"outcomes": {"50 to 300 °C": "no growth of Rh, with solid C favoured", "325 °C": "self-limited growth, with solid C favoured", "350 to 650 °C": "self-limited growth"}, "°C": [100, 150, 200, 250, 300, 350, 400], "Rh in a cycle": [0, 0, 0, 0, 0.026, 1.1, 1.3], "Rh from the precursor alone, with no sink for its carbon": [0.017, 0, 0, 0, 0, 0, 0], "Rh from the precursor alone, if its residues can form solids, and its carbon graphite, with no barrier": [0.017, 0, 0, 0, 0, 1.3, 2.7], "where_the_layer_swings_from_cycle_to_cycle_so_that_the_last_ones'_mean_is_given": "300 to 350 °C", "C left in broken ligands by its first dose": [17, 19, 21, 20, 20, 19, 19], "at_300_°C_where_the_cycles_give_no_growth": {"left_on_each_nm2": {"N*": 6.9, "CCHCHCHC*": 2.3, "CCHCHC*": 1.2, "CCHCHC(C)CHC*": 0.29}}}, "RPBE": {"outcomes": {"50 to 650 °C": "no growth of Rh"}, "°C": [100, 150, 200, 250, 300, 350, 400], "Rh in a cycle": [0, 0, 0, 0, 0, 0, 0], "Rh from the precursor alone, with no sink for its carbon": [0, 0, 0, 0, 0, 0, 0], "Rh from the precursor alone, if its residues can form solids, and its carbon graphite, with no barrier": [0, 0, 0, 0, 0, 0, 0], "C left in broken ligands by its first dose": [0, 0, 0, 0, 0, 0, 0], "at_400_°C_where_the_cycles_give_no_growth": {"left_on_each_nm2": {"N*": 4.6}, "most_limiting_step": "Rh(EtCp)(cod)* → Rh(cyclo[C(CHCH3)CHCHCHCH])(cod)* + H*, in the dose and purge of Rh(EtCp)(cod). Its barrier on the bare face is 0.69 eV. Made ten times faster both ways, it raises the growth a few cycles later from 1.1e-07 to 8.1e-07, the most of 60 tried that pile up no residue. Over the last 20 of 200 more cycles the mean growth is 9.8e-07 with that haste, and 1.1e-07 without."}}, "rev-vdW-DF2, if every adsorbate crowds every other": {"50 to 400 °C": "no growth of Rh, with solid C favoured", "425 to 475 °C": "self-limited growth, with solid C favoured", "500 to 650 °C": "self-limited growth"}}, "one_simulated_cycle": {"about": "Cycle 4 of rev-vdW-DF2's simulation at 375 °C, on each nm². Only the largest amounts are given.", "doses": [{"dose": "Rh(EtCp)(cod)", "gases_given_off_less_taken_up": {"H2(g)": 8.5, "Rh(EtCp)(cod)(g)": -1.2, "HCN(g)": 0.19, "N2(g)": 0.13}, "left_after_its_purge": {"N*": 4.8, "CCHCHC(C)CHC*": 1.3, "CCHCHCHC*": 0.96, "CCHCHC*": 0.95, "CN*": 0.16, "CCHC*": 0.14}}, {"dose": "N2H4", "gases_given_off_less_taken_up": {"H2(g)": 1900, "N2H4(g)": -1100, "N2(g)": 800, "NHNH(g)": 300, "HCN(g)": 18, "NH3(g)": 0.46}, "left_after_its_purge": {"N*": 5.4}}]}, "simulated_window_up_to_400_°C": {"rev-vdW-DF2": "350 to 400 °C", "r²SCAN+rVV10": "375 to 400 °C", "optB88-vdW": "350 to 400 °C", "RPBE": "none", "agreement": "The functionals disagree on whether there is one.", "rev-vdW-DF2, if every adsorbate crowds every other": "none", "what the precursor's own deposition leaves of each window if its carbon can also become graphite with no barrier": {"rev-vdW-DF2": "none", "r²SCAN+rVV10": "none", "optB88-vdW": "none"}, "caveat": "Within rev-vdW-DF2's window, a long dose of the precursor by itself favours solid C. It might go on decomposing on that solid, which the model can't show, so a real window may end far lower.", "solids_within_a_cycle": "At 375 °C rev-vdW-DF2 favours solid C after Rh(EtCp)(cod), by 0.84 eV an atom. The model keeps such atoms on top, for another dose to remove, so a real film may be less pure, or that solid.", "self-limited growth, without the window's other conditions": {"rev-vdW-DF2": "325 to 400 °C", "r²SCAN+rVV10": "375 to 400 °C", "optB88-vdW": "325 to 400 °C", "RPBE": "none"}}}